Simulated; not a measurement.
{"formula": "SiO2", "space_group": "P4_12_12", "property": "piezoelectric response", "method": {"name": "r²SCAN, from the Berry phases and stresses of strained cells, the Born charges and the vibrations at Γ, at 0 K", "program": "dft", "known_error": "In our tests of r²SCAN on three crystals like wurtzite, d₃₃ was 2 to 20% from the measured one, and a soft crystal's coefficients, or those whose electrons' and atoms' parts largely cancel, can be much further off."}, "notes": ["The coefficients are the independent ones of one domain, in Voigt's notation, with x along a and y in the plane of a and b. e is for a held strain, and d for a free crystal. Both change sign in the inverted crystal.", "The remaining notes are on the crystal's structure and ground state.", "A real form can lie above another if it is made at high pressure or temperature. DFT can also misrank two forms, as r²SCAN puts rutile above anatase, and hcp Co above bcc.", "The gap in r²SCAN is typically 20 to 30% too narrow, by our tests."], "caution": "Some of these results are doubtful; see the notes after them.", "values": {"largest_longitudinal_e_C_per_m2": 0.0, "largest_longitudinal_d_pC_per_N": 0.0, "largest_shear_d_pC_per_N": 0.1, "size_of_hydrostatic_d_pC_per_N": 0.0, "largest_longitudinal_g_mV_m_per_N": 0.0, "largest_thickness_coupling_k2_percent": 0.0, "largest_shear_thickness_coupling_k2_percent": 0.0, "largest_clamped_film_e31f_C_per_m2": 0.01, "largest_harvesting_figure_GPa": 0.0, "e_C_per_m2": {"e14": 0.01}, "d_pC_per_N": {"d14": 0.1}, "elastic_constants_GPa": {"C11": 57.7, "C12": 4.4, "C13": -9.0, "C33": 46.4, "C44": 75.2, "C66": 27.8}}, "measured": ["Measured: C11 59.4 GPa (Brillouin scattering).", "Measured: C11 59.4 GPa (single crystal, Brillouin scattering).", "Measured: C12 3.8 GPa (single crystal, Brillouin scattering).", "Measured: C12 3.8 GPa (Brillouin scattering).", "Measured: C13 -4.4 GPa (single crystal, Brillouin scattering).", "Measured: C33 42.4 GPa (single crystal, Brillouin scattering).", "Measured: C33 42.4 GPa (Brillouin scattering).", "Measured: C44 67.2 GPa (Brillouin scattering).", "Measured: C44 67.2 GPa (single crystal, Brillouin scattering).", "Measured: C66 25.7 GPa (Brillouin scattering)."], "structure": {"cell": {"a": 4.982, "c": 6.921}, "sites": [["Si", "4a", 0.1979, 0.1979, 0], ["O", "8b", 0.1086, 0.7617, 0.4311]], "relaxed_in": "r²SCAN", "starting_structure": "a calculated one from the Materials Project"}, "ground_state": {"method": "r²SCAN", "program": "dft", "energy_above_hull_meV_per_atom": 7, "magnetic_order": "none"}, "notes_on_the_results": {"notes": ["Its symmetry allows a shear response alone, and no longitudinal one. Of e₁₄, +0.02 comes from the electrons with the atoms held, and −0.01 from the atoms' shifts.", "A plate's most nearly longitudinal thickness vibration has a coupling k² of under 0.1%, however the plate is cut. A shear thickness vibration's k² is under 0.1% in any cut.", "In a film that its substrate holds in the plane, the transverse coefficient e₃₁,f, which is the charge on its faces for a stretch in the plane, is up to 0.01 C/m² in size, with the film's normal along any direction normal to c. The harvesting figure e₃₁,f²/ε is under 0.1 GPa.", "The largest shear coefficient of any cut is 0.1 pC/N in size, with the field along any direction normal to c, and the shear in the plane normal to the field. The crystal isn't polar, so an equal pressure on all sides gives no polarisation.", "No total e here reaches 0.1 C/m², and two programs' values can differ by 0.02 C/m², so e and the figures that follow from it are rough.", "The remaining notes are on the crystal's structure and ground state.", "The crystal's relaxation began in space group P2_12_12_1 with 24 atoms in the primitive cell, and ended within 0.03 Å of the higher symmetry of space group P4_12_12.", "The crystal lies 7 meV per atom above another structure of this formula, a measured one (COD 9005017) in space group P3_221."]}, "run_times": {"this_property": ["r²SCAN DFPT Γ-point phonons, permittivity and Born charges with their ground state (12 atoms, 64 k-points, further k-points of its own for the field's response): 20 s on 16 vCPUs (AMD EPYC).", "r²SCAN single point with Berry-phase polarisation, 5 runs (12 atoms, 100 k-points): 8 to 12 s each on 4 vCPUs (AMD EPYC), summing to 50 s.", "Together these used 8.7 vCPU-minutes."]}}